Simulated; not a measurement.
{"material": "amorphous Ta₀.₆Al₀.₄O₂.₁ on SiGe", "family": "amorphous insulators on silicon, germanium and other cubic channels", "design": {"channel": "SiGe", "host": "Ta", "guest": "Al", "share": 0.4, "nitrogen": 0}, "what": "band alignment of amorphous Ta₀.₆Al₀.₄O₂.₁ and SiGe(001), as the mean of 10 stacks", "method": "A stack is periodic, with two abrupt interfaces on SiGe(001), and has no native oxide, interlayer, hydrogen or fixed charge. The insulator has just enough extra anions to take the electrons of the faces' cut bonds. The channel is an unstrained, ordered cell of eight atoms, and not a random alloy. The insulator was melted and quenched between the faces by the learned potential PET-MAD, with every mass set to 25 u, under restraints that keep the channel whole, its back bonds free of anions, the anions apart and the film unpolarised. Then r²SCAN relaxed it for up to about eight steps at one k-point, with the channel's inner planes held, and lined up the two sides by the potentials at their atoms. The insulator's edges are medians over 6 cells of the glass alone, which PET-MAD quenched and r²SCAN relaxed. They are from PBE0 with 1/ε∞ of exact exchange, in one snapshot of PET-MAD's zero-point and 300 K vibrations. The channel's edges are HSE06's at r²SCAN's lattice, with the valence edge raised as spin–orbit coupling raises r²SCAN's. The code is our DFT code, but for the channel's lattice and spin–orbit shift and the glass's ε∞, which are VASP's. The optical permittivity is from r²SCAN in VASP.", "check_against_measurements": {"summary": "This method failed its check, against internal photoemission from one group on 12 channels and photoemission from seven groups on silicon. Between channels, a change in the insulator's conduction edge over the channel's valence edge was 0.68 eV off (root mean square), where 0.5 was allowed and predicting no change gives 0.70. A change of insulator was 0.69 eV off for electrons, against 0.64, and 0.87 for holes, against 0.92. Without silica, both were about twice as far off as predicting no change. Against internal photoemission, the conduction edges of insulators other than silica lay 0.5 eV too low on silicon, on average, and 0.5 eV too high on germanium. Barriers for holes were 0.7 eV too high on average, and Al₂O₃'s and HfO₂'s on silicon 0.9 to 2.3 eV too high. Nine of the alloy channels weren't compared, SiGe among them. The channel's gap, which the barrier for electrons subtracts, is unchecked, as are the density, the permittivity and the bonds.", "properties": {}}, "caveats": ["The potential feels no long-range field, and it sets where the ions near the interface end up, and so the interface's dipole. Melting eight pairs again in r²SCAN moved their mean barriers by up to 0.7 eV, and the standard errors leave that out.", "A stack has a gap if r²SCAN gives it over 0.3 eV at its one k-point. The others are averaged in, and the mean is unsound if they are the majority.", "By our own rule, a cell is partly crystallised if its cations' strongest Bragg peak is over half a perfect crystal's. Glassy ones have 0.15 to 0.4 of it, and some lie between.", "The hybrid's gaps of these glasses can miss those of real films by about 2 eV either way. Silica's is 9.9 eV against a measured 8.9 (Afanas'ev and Stesmans, 2000)."], "percent_of_stacks_with_a_gap": 100.0, "channel_gap_ev": 0.881, "values": {"electron_barrier_ev": 1.438, "hole_barrier_ev": 4.049, "insulator_gap_ev": 6.367, "density_g_cm3": 5.587, "optical_permittivity": 3.299}, "standard_errors_of_sampling": {"electron_barrier_ev": 0.165, "hole_barrier_ev": 0.153, "insulator_gap_ev": 0.1, "density_g_cm3": 0.098, "optical_permittivity": 0.056}, "standard_deviation_between_stacks_ev": 0.464, "with_the_glass_edges_from": {"r2scan": {"electron_barrier_ev": 0.569, "hole_barrier_ev": 2.799}, "hse06": {"electron_barrier_ev": 0.92, "hole_barrier_ev": 3.527}, "dielectric_dependent_pbe0_at_rest": {"electron_barrier_ev": 1.438, "hole_barrier_ev": 4.25}}, "partly_crystallised_but_counted_with_the_rest": {"stacks": "0 of 10", "cells_of_the_glass": "0 of 6"}, "definitions": "The barrier for holes is the channel's valence edge less the insulator's, and that for electrons is the insulator's conduction edge less the channel's. By our own rule, the glass's valence edge passes over one filled level for every 20 anions, which in oxides usually puts it 0.2 to 0.7 eV under the highest, and with nitrogen can put it further. Its conduction edge passes over up to as many empty levels that are spread over fewer than ten atoms.", "run_times": ["r²SCAN and HSE06 on the channel's crystal in our DFT code (8 atoms): 40 s on 16 vCPUs (AMD EPYC).", "melt, quench and vibrations of the glass with PET-MAD, 6 runs (105 atoms): 1,544 to 1,998 s each on 4 vCPUs (AMD EPYC, Intel Xeon).", "r²SCAN relaxation of the glass in our DFT code, 6 runs (105 atoms): 143 to 488 s each on 16 vCPUs (AMD EPYC).", "levels of the glass in our DFT code, once with HSE06 and twice with dielectric-dependent PBE0, 6 runs (105 atoms): 181 to 343 s each on 16 vCPUs (AMD EPYC).", "melt and quench of the insulator on the channel with PET-MAD, 10 runs (228 atoms): 685 to 3,094 s each on 16 vCPUs (AMD EPYC, Intel Xeon).", "r²SCAN relaxation of the stack in our DFT code, 10 runs (228 atoms): 155 to 822 s each on 16 vCPUs (AMD EPYC, Intel Xeon)."]}